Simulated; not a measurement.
{"subject": "Segregation of P in place of Al to the coincidence interface of IrAl(110) with O-terminated α-quartz SiO2(0001)", "series": ["Guests in place of Al at the coincidence interface of IrAl(110) with O-terminated α-quartz SiO2(0001), in which the guest changes", "P in place of Al at the interfaces of IrAl (CsCl type), in which the other material or the faces that meet changes"], "method": "Plane-wave PAW r²SCAN, at a cutoff of 570 eV, with no spin–orbit coupling, zero-point energy or entropy. The periodic cell has 228 sites and one guest for every 1.27 nm² of the interface, 8.5 Å from its images. Its size is fixed, and its second interface, whose atoms are held, is 12.9 Å away across the IrAl. The learned potential PET-MAD proposed forms at the interface from 68 starts. r²SCAN relaxed 7 of those forms, mostly the likeliest to be lowest. The perfect crystal, in a cell of 128 sites, was searched likewise. Throughout, the perfect crystal included, the guest replaces one Al atom. It may prefer another sort of site, which isn't compared here. A guest beside a vacancy wasn't tried, and a large one may lie lower there. Nor was it tried on the sites of the SiO2 or inside that, where it may lie lower. Relaxations ran to 0.015 eV/Å, looser than the program's default, on 3 k-points with a Gaussian smearing of 0.25 eV. Each energy is a single point on 19 k-points, at a smearing of 0.15 eV, with a search for lower electronic states, extrapolated to no smearing. In those the program solves a few k-points and interpolates to the rest, which isn't its default, and the search's trials take a coarser mesh. The other cells' meshes are about as dense. The other methods are such single points on r²SCAN's lowest structures, scaled to their own volume of IrAl: PBEsol (510 eV, lengths × 0.9984) and RPBE (510 eV, lengths × 1.0128). Neighbours are an element's atoms up to 1.25 times as far as its nearest. A segregation energy is a form's energy less that of the guest's lowest form in the perfect crystal, so a negative one means that the interface binds it. Whether the guest would dissolve or precipitate isn't tested.", "known_errors": "In our tests on 6 cases at interfaces, twice the area moved the lowest segregation energy by 0.04 eV on average (8% of the mean size, and at most 0.11 eV), and the change in the work of separation by 0.07 eV on average (8% of the mean size, and at most 0.18 eV). Harder searches on other potentials found a form over 0.05 eV lower, in the bulk or at the interface, in none of 20 random cases, and on the faces in 4 of 20. None of those tests had a compound wire or SiO2. Perfect IrAl is barely stable against vacancies, and in r²SCAN slightly unstable. ", "lab_check": "Too few measurements could be compared to pass or fail our segregation energies at interfaces. Against the only one, a loosely measured enthalpy at Al's interface with Al₂O₃, r²SCAN bound the guest too weakly, by 57% of the measured size.", "clean_interface": {"method": "r²SCAN", "surface_cells_of_wire_and_partner": [10, 6], "angle_between_their_shortest_lattice_vectors_deg": 0.0, "wire_strain_percent": 0, "partner_principal_strains_percent": [1.4, -0.6], "wire_thickness_A": 12.9, "partner_thickness_A": 11.5, "wire_atoms_in_a_full_layer": 20, "wire_atoms_added_at_the_interface": 6, "wires_outer_layers": [{"atoms": 6, "spacing_from_the_partners_first_layer_A": 0.51}, {"atoms": 20, "spacing_from_the_partners_first_layer_A": 2.4}], "pairs_across_the_interface": {"Al-O": {"shortest_A": 1.7, "within_2.24_A": {"pairs_per_nm2": 14.2, "mean_A": 1.84}}, "Al-Si": {"shortest_A": 3.0}, "Ir-O": {"shortest_A": 3.05}, "Ir-Si": {"shortest_A": 4.02}}, "work_of_separation_J_m2": 6.38, "parted_face": "The faces keep the interface's own arrangement or number of atoms, so they aren't both perfect.", "work_of_adhesion_against_a_perfect_face_J_m2": 5.23, "work_of_parting_one_layer_within_the_wire_J_m2": 3.75, "bonds_that_the_partners_bare_face_formed_A": {"O-O": [1.61, 1.61, 1.61, 1.61, 1.62, 1.62]}, "partner": "Every layer of it has distorted, by 0.19 to 1.0 Å.", "found_by": "learned potentials' searches over translations and the number of the wire's formula units, with the lowest forms relaxed in r²SCAN. The orientation and termination were chosen, and the interface was kept sharp.", "antisites": "The clean interface already has Ir on sites of the crystal's Al (1.3 to 1.4 Å from the plane). Sites here are named by their atoms in the clean cell. So a guest or vacancy in such an atom's place is really on the other sublattice, and its binding includes that antisite's removal, while the other element in its place restores the crystal's order."}, "doubts": ["Some of these results are doubtful; see the notes after them."], "in_the_perfect_crystal": [{"form": "in place of Al", "r²SCAN": {"site_without_the_guest": {"neighbours": "8 Ir at a mean 2.59 Å and 6 Al at a mean 2.99 Å", "Voronoi_volume_A3": 13.4}, "guest_to_neighbours_A": {"Ir": [2.55, 2.55, 2.55, 2.55, 2.55, 2.55, 2.55, 2.55], "Al": [3.03, 3.03, 3.03, 3.03, 3.03, 3.03]}, "guest_Voronoi_volume_A3": 13.1, "largest_move_of_the_host_A": 0.04, "guest_Bader_charge_e": 0.1}}], "at_the_interface": [{"form": "in place of Al, 1.6 Å from the plane (the roomiest site)", "such_places_per_nm2": 0.79, "r²SCAN": {"site_without_the_guest": {"neighbours": "6 Ir at a mean 2.60 Å and 5 Al at a mean 3.03 Å", "Voronoi_volume_A3": 17.4}, "guest_to_neighbours_A": {"Ir": [2.4, 2.45, 2.47, 2.48, 2.49, 2.56], "Al": [2.98, 2.99, 3.04, 3.3, 3.34]}, "guest_Voronoi_volume_A3": 16.5, "largest_move_of_the_host_A": 0.25, "guest_Bader_charge_e": -0.04, "segregation_energy_eV": -3.05}}, {"form": "in place of Al, 1.6 Å from the plane", "such_places_per_nm2": 0.79, "r²SCAN": {"site_without_the_guest": {"neighbours": "6 Ir at a mean 2.61 Å, 5 Al at a mean 2.99 Å and 3 O at a mean 3.65 Å", "Voronoi_volume_A3": 17.2}, "guest_to_neighbours_A": {"Ir": [2.43, 2.43, 2.46, 2.47, 2.49, 2.64], "Al": [2.94, 2.97, 3.04, 3.07, 3.42]}, "guest_Voronoi_volume_A3": 16.2, "largest_move_of_the_host_A": 0.22, "guest_Bader_charge_e": -0.06, "segregation_energy_eV": -2.86}}, {"form": "in place of Al, on the plane", "such_places_per_nm2": 0.79, "r²SCAN": {"site_without_the_guest": {"neighbours": "2 O at a mean 1.80 Å", "Voronoi_volume_A3": 14.0}, "guest_off_that_site_A": 0.63, "guest_to_neighbours_A": {"O": [1.6], "Ir": [2.19, 2.25, 2.32]}, "guest_Voronoi_volume_A3": 13.3, "largest_move_of_the_host_A": 0.39, "guest_Bader_charge_e": 1.07, "segregation_energy_eV": -2.6}}, {"form": "in place of Al, 0.5 Å from the plane", "such_places_per_nm2": 0.79, "r²SCAN": {"site_without_the_guest": {"neighbours": "1 O at a mean 1.89 Å and 6 Ir at a mean 2.76 Å", "Voronoi_volume_A3": 15.9}, "guest_off_that_site_A": 1.03, "guest_to_neighbours_A": {"O": [1.6], "Ir": [2.19, 2.29, 2.32]}, "guest_Voronoi_volume_A3": 14.6, "largest_move_of_the_host_A": 0.84, "guest_Bader_charge_e": 1.05, "segregation_energy_eV": -2.59}}, {"form": "in place of Al, 1.7 Å from the plane", "such_places_per_nm2": 0.79, "r²SCAN": {"site_without_the_guest": {"neighbours": "1 O at a mean 1.89 Å and 5 Ir at a mean 2.73 Å", "Voronoi_volume_A3": 16.0}, "guest_off_that_site_A": 0.84, "guest_to_neighbours_A": {"Ir": [2.39, 2.42, 2.42, 2.45, 2.51, 2.55], "Al": [2.92, 3.04, 3.04, 3.06, 3.61], "O": [2.93]}, "guest_Voronoi_volume_A3": 14.5, "largest_move_of_the_host_A": 0.24, "guest_Bader_charge_e": 0.07, "segregation_energy_eV": -2.26}}, {"form": "in place of Al, on the plane", "such_places_per_nm2": 0.79, "r²SCAN": {"site_without_the_guest": {"neighbours": "2 O at a mean 1.79 Å", "Voronoi_volume_A3": 14.7}, "guest_off_that_site_A": 0.61, "guest_to_neighbours_A": {"O": [1.62], "Ir": [2.18, 2.25, 2.41]}, "guest_Voronoi_volume_A3": 14.2, "largest_move_of_the_host_A": 0.5, "guest_Bader_charge_e": 1.05, "segregation_energy_eV": -2.19}}, {"form": "off its site, on the plane, with one Al site (the tightest) left empty 2.8 Å away", "such_places_per_nm2": 0.79, "r²SCAN": {"site_without_the_guest": {"neighbours": "3 O at a mean 1.92 Å", "Voronoi_volume_A3": 12.3}, "guest_off_that_site_A": 2.75, "guest_to_neighbours_A": {"O": [1.6], "Ir": [2.2, 2.24, 2.33]}, "guest_Voronoi_volume_A3": 13.3, "largest_move_of_the_host_A": 1.02, "guest_Bader_charge_e": 1.06, "segregation_energy_eV": -1.89}}], "lowest_form": {"segregation_energy_eV": {"r²SCAN": -3.05, "PBEsol": -2.53, "RPBE": -2.46}, "agreement": "The methods agree on the sign. In r²SCAN, PBEsol and RPBE the interface binds the guest. They span 0.59 eV, or 19% of the largest."}, "cohesion": {"method": "The cell is parted between its two materials by 13 Å of vacuum, with a dipole correction, and relaxed. The change in the work of separation is the guest's energy on the faces less that in its lowest form at the interface (Rice and Wang's measure), so a positive one strengthens it and a negative one embrittles it. This is ideal brittle parting, with no plasticity, and it matters only as far as the guest gathers there. r²SCAN relaxed 4 of the potential's forms on the faces. The two materials stay joined at the cell's second interface.", "lab_check": "This sort missed its lab check, of the sign of a guest's effect on adhesion. With the guest in the lowest form that counted on either face, r²SCAN (in some cases r²SCAN+rVV10) had the right sign in 12 of 13 cases where it lowers a measured adhesion, and in 6 of 11 where it raises one (3 of 11 before we found values on oxides' faces unsound, and stopped counting them). With the guest kept on the wire's face those were 9 of 13 and 9 of 11. Most of the measurements are loose, and a bare face can be far more reactive than a real one.", "doubts": ["The bare oxygen-rich face is far more reactive than a real one, and the lowest way of pairing its oxygens wasn't searched for.", "Some of these results are doubtful; see the notes after them."], "with_the_guest_on_the_face_of_the_wire": {"form": "in place of Al, 0.5 Å beneath the outermost plane of the face of IrAl, though open to the vacuum", "r²SCAN": {"site_without_the_guest": {"neighbours": "3 Ir at a mean 2.45 Å and 3 Al at a mean 3.50 Å"}, "guest_to_neighbours_A": {"Ir": [2.21, 2.33, 2.34]}, "largest_move_of_the_host_A": 0.06, "guest_Bader_charge_e": 0.14, "change_in_work_function_eV": 0.11, "segregation_energy_eV": -4.75}, "change_in_work_of_separation_eV_per_guest": {"r²SCAN": -1.7, "PBEsol": -1.52, "RPBE": -1.7}, "at_this_coverage": {"r²SCAN": {"J_m2": -0.21, "percent_of_the_clean_work": -3.4}}, "agreement": "The methods agree on the sign. In r²SCAN, PBEsol and RPBE it lowers the work of this parting, which may not be the easiest. They span 0.18 eV, or 11% of the largest."}, "with_the_guest_on_the_face_of_the_other_material": "No value is given. That parting may be the easier one.", "notes_on_the_results": {"doubts": ["The clean IrAl parts more easily within itself, so this isn't where the joint would break, and its own atoms may also gain by staying on the other face.", "So its faces are metastable, and the value of a guest that disturbs them is unsure by up to about 1.8 eV."]}}, "structure": {"about": "The lowest form at the interface, relaxed in r²SCAN, in Å, from the guest outwards. The interface is normal to z.", "cell": [[0.0, 8.467, 0.0], [-14.968, 0.0, 0.0], [-0.551, -0.964, 24.381]], "atoms": "P 0.00 0.00 0.00; Ir -1.48 1.89 -0.03; Ir -1.48 -1.96 0.08; Ir 1.40 -0.02 -2.03; Ir 1.43 -2.02 0.00; Ir 1.37 2.09 0.03; Ir -1.51 -0.05 -2.06; Al -0.08 -2.20 -2.01; Al -0.05 2.13 -2.10; Al 0.21 -2.19 2.10; Al 3.20 -0.23 0.77; Al -3.25 -0.09 0.74; O 2.69 0.34 2.52; O 0.74 -1.27 3.44; O -2.93 0.46 2.52; Al -2.69 2.25 2.08; Al 2.95 2.05 -1.94; Al -0.06 -0.04 -4.11; Al 2.92 2.08 2.03; Al -0.30 4.07 0.63; Al 2.95 -2.13 -2.01; Al -3.08 2.05 -1.94; Al -3.04 -2.12 -1.97; Si 1.80 -0.15 3.85; O -0.15 -3.90 2.51; O 1.04 1.17 4.38; Ir 1.46 2.07 -4.14; Ir 4.42 2.01 0.08; Ir 1.44 -2.16 -4.12; Ir -1.56 2.07 -4.13; Ir 1.43 4.21 -2.03; Ir -1.56 4.19 -1.98; Ir 4.46 -0.04 -2.02; Ir -1.55 -2.17 -4.13; O -1.95 2.87 3.50; Ir -4.57 -0.02 -2.00; Ir 4.47 -2.22 0.01; Ir -4.52 -2.15 0.03; Ir -4.57 2.06 0.11; Al 2.97 -0.04 -4.07; Al 2.85 -4.22 0.13; Al -3.07 -0.04 -4.07; Ir -2.98 -4.25 0.39; Si -3.53 -0.20 3.93; O -2.36 -0.69 4.94; O 3.33 3.04 3.37; Si -0.93 4.03 3.88; O -1.70 -3.16 4.49; O 2.84 -0.63 4.98; Al -0.07 4.19 -4.10; O -4.52 -1.37 3.53; Si 0.74 2.20 5.60; O 0.21 3.58 4.93; Ir 6.12 -0.05 0.45; Ir -6.18 -0.08 0.41; Si -1.84 -2.06 5.67; Ir 1.45 -0.06 -6.21; O -4.30 1.05 4.61; Ir 4.43 2.08 -4.11; Ir 4.41 4.18 -2.01; Ir -1.55 -0.04 -6.21; Al 5.68 -2.06 2.13; Ir 4.45 -2.18 -4.11; O 3.56 -3.08 4.42; Ir -4.50 4.20 -1.95; Ir -4.54 2.08 -4.10; Ir -4.54 -2.17 -4.10; Al -5.81 -1.62 2.40; Al 2.94 4.19 -4.07; Al -3.06 4.19 -4.05; Al -0.04 2.08 -6.25; Al 5.94 2.09 -1.97; Al -0.07 -2.16 -6.25; O -0.41 -1.83 6.37; Al 5.97 -2.16 -1.96; Al -6.05 2.10 -1.94; Al -6.05 -2.16 -1.94; O -0.40 1.62 6.59; Si 3.31 -2.04 5.63; O 5.72 -1.40 3.71; Al 5.71 4.05 0.85; O 5.38 -3.86 2.62; Al 5.93 -0.04 -4.07; O 2.10 2.46 6.43; Al 2.93 2.08 -6.24; Al -5.76 -4.23 0.89; Al 2.95 -2.16 -6.24; Al -3.06 2.08 -6.25; Al -6.03 -0.04 -4.06; Al -3.04 -2.15 -6.24; Si 4.39 -4.34 3.87; O -5.84 -3.54 2.65; Al -6.87 1.33 2.34; O 2.13 -2.58 6.59; O -2.90 2.47 6.37; Si -4.35 2.23 5.71; Ir 4.44 -0.04 -6.18; Ir 1.44 4.20 -6.21; Ir -1.55 4.17 -6.21; O 5.97 1.01 4.69; Ir -4.53 -0.05 -6.18; Ir 7.42 -0.03 -2.04; O -6.98 -0.17 3.35; Ir 7.41 2.26 0.10; Ir 7.39 -2.37 0.16; Si 0.73 -2.40 7.37; O -4.84 3.58 4.94; O -2.90 -2.57 6.79; Si -1.78 1.90 7.38; Si 6.72 -0.38 4.39; O -6.79 2.65 3.48; O 5.30 3.54 5.06; O 4.66 -1.82 6.49; Al 5.95 4.19 -4.05; Si -6.12 4.00 4.01; Al -0.02 -0.05 -8.35; O -2.22 0.49 8.04; Si 3.14 1.89 7.52; Al -6.04 4.19 -4.02; Si 5.73 2.17 5.79; O 4.60 1.73 6.86; O 2.69 0.44 8.06; Ir 1.44 2.07 -8.30; Ir 4.44 4.19 -6.18; Ir -1.53 -2.17 -8.30; Ir -1.55 2.06 -8.33; Ir 1.44 -2.18 -8.33; Ir 7.44 2.07 -4.11; Ir -4.55 4.20 -6.18; O 0.90 -1.37 8.60; Ir 7.43 4.20 -1.99; Ir 7.44 -2.16 -4.11; Al 2.95 -0.04 -8.31; Al 5.94 2.08 -6.22; O 0.34 -3.84 7.98; Al 5.94 -2.16 -6.22; O -5.48 -2.17 6.66; Al -6.02 2.09 -6.21; O -5.38 1.77 6.88; Al -3.03 -0.08 -8.40; Al -6.04 -2.15 -6.23; Si -4.25 -2.40 7.66; O -1.59 2.98 8.56; O -7.01 -3.44 4.90; Al -0.05 4.17 -8.41; Si 1.77 -0.18 9.24; O -7.57 -0.95 5.73; Si -6.98 -2.40 6.13; Ir 4.43 2.07 -8.29; Ir 4.44 -2.15 -8.27; Ir 7.43 -0.04 -6.18; O -4.14 -1.15 8.67; Ir -4.53 2.06 -8.30; Ir -4.55 -2.13 -8.29; Al 2.96 4.17 -8.32; Al -3.06 4.20 -8.27; Si -3.09 -0.08 9.28; Si 5.55 -2.36 7.72; O 3.19 2.87 8.81; O 0.82 0.93 9.86; O 7.10 2.44 6.58; Si -0.59 -4.39 9.19; Al 5.95 -0.06 -8.29; Al -6.05 -0.03 -8.26; O 4.80 -3.60 8.39; O -4.56 -3.73 8.53; O -1.39 -3.15 9.82; Si -6.78 1.96 7.65; Ir 1.57 0.20 -10.30; Ir -1.44 0.03 -10.34; O 7.00 -2.93 7.29; Ir 7.44 4.19 -6.17; O 5.74 -1.15 8.78; O -2.16 -0.78 10.39; O -3.89 1.14 9.96; O 2.73 -0.76 10.42; Al -0.02 -2.24 -10.65; O 0.28 3.41 10.37; Al -0.11 2.18 -10.72; Al 5.94 4.20 -8.26; Al -3.02 1.96 -10.46; Al 2.90 -2.12 -10.49; Al -6.02 4.18 -8.34; O -7.26 0.60 8.40; O 2.97 -3.38 10.25; Ir 4.47 0.07 -10.27; Si 3.98 -4.38 9.51; Si 0.48 1.97 11.07; Ir 1.55 4.25 -10.34; Ir -4.68 0.12 -10.28; Ir 7.45 2.10 -8.25; Ir -1.70 4.39 -10.29; Ir 7.43 -2.16 -8.30; Si -2.00 -2.26 11.01; O -6.63 3.10 8.78; Si 6.70 -0.06 9.47; Al 3.18 2.17 -11.06; O 5.73 1.04 10.15; Si 2.92 -2.11 11.26; Si -5.66 -4.34 9.54; Al -3.42 -1.97 -11.26; Ir -4.48 4.39 -10.27; O -0.76 1.46 11.93; Ir 4.52 4.43 -10.27; O -0.50 -1.21 -12.04; Al 5.91 2.11 -10.41; Si -4.52 1.90 11.23; O 5.04 3.53 10.62; O -4.94 3.38 10.76; O -3.38 -2.89 11.50; O 2.29 -1.40 -12.03; Al -6.13 -2.16 -10.53; O 1.74 2.14 12.11; O -6.64 -3.20 10.16; O -2.95 3.04 -11.87; Ir 7.47 0.20 -10.25; Al 5.88 -2.00 -11.07; Si 5.51 2.15 11.29; O -7.38 -0.77 10.63; O 4.30 -2.02 12.14; Al -6.30 2.28 -11.23; O -5.14 -1.23 -11.97; O -5.75 1.06 11.83; O 4.95 2.66 -11.95; Ir 7.37 4.31 -10.27; Si -6.93 -2.14 11.31; O 6.87 2.30 12.17; O 7.47 -1.62 -11.95"}, "notes_on_the_results": {"doubts": ["In r²SCAN, at the interface, the cell without the guest is magnetic, which may be an artefact."]}, "run_times": ["relaxations with the learned potential PET-MAD, which propose the guest's sites, 3 runs (128 to 228 atoms): 77 to 905 s each on 16 vCPUs (AMD EPYC).", "r²SCAN relaxation, 2 runs (128 atoms): 139 to 204 s each on 8 vCPUs (AMD EPYC).", "r²SCAN single point, with a search for lower electronic states, in the DFT code (128 atoms): 34 s on one H200.", "r²SCAN single point, with a search for lower electronic states, in the DFT code (128 atoms): 346 s on 16 vCPUs (AMD EPYC).", "PBEsol stresses of the perfect crystal, for its lattice, in the DFT code (2 atoms): 8 s on 16 vCPUs (AMD EPYC).", "PBEsol single point, with a search for lower electronic states, in the DFT code, 2 runs (128 atoms): 143 to 182 s each on 16 vCPUs (AMD EPYC, AMD EPYC 9755).", "RPBE stresses of the perfect crystal, for its lattice, in the DFT code (2 atoms): 8 s on 16 vCPUs (AMD EPYC).", "RPBE single point, with a search for lower electronic states, in the DFT code (128 atoms): 174 s on 16 vCPUs (Intel Xeon).", "RPBE single point, with a search for lower electronic states, in the DFT code (128 atoms): 27 s on one H200.", "r²SCAN relaxation, 2 runs (228 atoms): 25 to 26 s each on one H100.", "r²SCAN relaxation, 16 runs (228 atoms): 248 to 1,821 s each on 16 vCPUs (AMD EPYC, Intel Xeon, Intel Xeon 6975P-C).", "r²SCAN single point, with a search for lower electronic states, in the DFT code, 4 runs (228 atoms): 132 to 265 s each on one H100.", "r²SCAN single point, with a search for lower electronic states, in the DFT code, 8 runs (228 atoms): 769 to 2,536 s each on 32 vCPUs (AMD EPYC, Intel Xeon).", "PBEsol single point, with a search for lower electronic states, in the DFT code, 5 runs (228 atoms): 31 to 48 s each on one H100.", "RPBE single point, with a search for lower electronic states, in the DFT code, 5 runs (228 atoms): 34 to 64 s each on one H100.", "r²SCAN single point, with a search for lower electronic states, in the DFT code, in which at least one calculation stopped for want of memory: 319 s on 32 vCPUs (Intel Xeon)."]}